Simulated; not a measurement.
{"material": "amorphous Si₅₆B₄₄ oxynitride with 22% N", "nominal_atomic_percent": {"B": 16.9, "N": 13.55, "O": 48.04, "Si": 21.51}, "how_its_cells_were_made": "The learned potential PET-MAD-S 1.6 cooled 6 melts of about 100 atoms (starting temperature 4000 to 4500 K) at 110 to 120 K/ps, with its pressure corrected to DFT's, to 45% of their starting temperature, and then to 300 K in a few ps. VASP, in r²SCAN+rVV10 without spin, then relaxed each glass's atoms and volume at 0 K. Springs kept the hot anions from pairing. So fast a quench leaves more disorder than a real glass has, and the composition may really crystallise or unmix.", "caution": "Some of these results are doubtful; see the notes after them.", "cells": 6, "density": {"method": "The volume that VASP's r²SCAN+rVV10 gave after the learned potential's quench.", "known_error": "It was 4% from the measured density (root mean square) in 45 oxide glasses and dense films.", "g_per_cm3": 2.14}, "thermal_conductivity": {"method": "Calculated by the harmonic theory of Allen and Feldman, in r²SCAN+rVV10 without spin, by our plane-wave PAW DFT code. That relaxed each cell's atoms again at its volume, to 0.003 eV/Å, and found its force constants by perturbation theory, at 500 eV and Γ. They were interpolated to 4×4×4 wavevectors, with the long-ranged forces of the Born charges. A mode's diffusivity sums its couplings to the others by the heat flux, and we gave that sum's delta function a Gaussian's standard deviation of 1.7 to 1.9 meV, which is four spacings of the lower half of the modes. The modes have Bose–Einstein statistics, and the structure is frozen at every temperature. Anharmonicity, the long free paths of sound waves, any electrons' heat and a film's interfaces are left out.", "known_error": "It usually reads low, and it failed its check on films. For about 55 bulk oxide glasses at room temperature, it gave a median 0.8 of the measured value, and 0.65 to 1.1 for eight in ten. About a quarter of those were measured as diffusivities, which we multiplied by our own heat capacities. For 19 oxide and nitride films the median was 0.8 too, but that range was 0.5 to 1.6, and it predicted the changes between one laboratory's films no better than assuming none. In–Zn and In–Ga–Zn oxides read 0.45 to 0.75, and no oxide of Hf or Zr could be checked. Other temperatures are nearly unchecked, and the cold values can be much lower still, as Si₃N₄'s was at 100 K.", "numerical_tests": "In tests on three to fourteen oxide cells each, other k-points, a higher cutoff or HSE06 moved the value at 300 K by under 2%. Twice the atoms moved Al₂O₃'s by 2%, and SiO₂'s by −1 ± 8%. VASP's force constants, with our own sum, agreed within 3% in two cells.", "at_300_k_w_per_m_k": 0.777, "its_standard_error_over_the_cells": 0.02, "by_cell_at_300_k_w_per_m_k": {"1": 0.788, "2": 0.745, "3": 0.694, "4": 0.802, "5": 0.832, "6": 0.801}, "thermal_diffusivity_at_300_k_mm2_per_s": 0.468, "by_temperature_w_per_m_k": {"100 K": 0.358, "150 K": 0.511, "200 K": 0.624, "250 K": 0.71, "300 K": 0.777, "400 K": 0.874, "500 K": 0.937, "600 K": 0.981}}, "minimum_thermal_conductivity": {"method": "Cahill and Pohl's formula, for comparison, with the speeds of sound from Voigt's averages of VASP's r²SCAN+rVV10 elastic constants. For those a learned potential proposed how the ions follow a strain.", "known_error": "For about 75 oxides and nitrides, the value at 300 K was a median 1.0 times the measured one, and 0.7 to 1.6 for eight in ten. Such cells' Young's moduli average about a fifth under the measured ones, so the speeds are probably a tenth low.", "longitudinal_and_transverse_speeds_km_per_s": [6.12, 3.46], "at_300_k_w_per_m_k": 1.1, "at_high_temperature_w_per_m_k": 1.3}, "thermodynamics": {"method": "Our harmonic sums over the same r²SCAN+rVV10 modes of our DFT code, at constant volume.", "known_error": "They weren't checked against measurements. They leave out anharmonicity, expansion, the glass transition and the configurational entropy.", "heat_capacity_j_per_g_k": {"100 K": 0.265, "150 K": 0.418, "200 K": 0.554, "250 K": 0.673, "300 K": 0.777, "400 K": 0.942, "500 K": 1.06, "600 K": 1.14}, "vibrational_entropy_at_300_k_j_per_k_and_mole_of_atoms": 12.6, "zero_point_energy_mev_per_atom": 117.0}, "vibrations": {"method": "Our sums over the same harmonic r²SCAN+rVV10 modes and Allen–Feldman diffusivities of our DFT code, with the cells pooled. A participation ratio is 1 where all atoms share a mode's energy equally.", "known_error": "They weren't checked against measurements. In four cells of various glasses, VASP's wavenumbers agreed within about 5 cm⁻¹ (root mean square). So small a cell describes the lowest band poorly, and overstates a localised mode's participation ratio.", "columns": ["per cent of the modes", "their mean diffusivity in mm²/s", "per cent of the conductivity at 300 K", "their mean participation ratio at Γ", "per cent of the infrared intensity at Γ, by the Born charges of every cell"], "by_wavenumber_per_cm": {"0 to 100": [5.4, 0.796, 16.7, 0.39, 0.0], "100 to 200": [10.2, 0.634, 24.4, 0.42, 0.1], "200 to 300": [10.0, 0.55, 19.2, 0.42, 0.5], "300 to 400": [10.7, 0.471, 15.8, 0.44, 2.5], "400 to 500": [10.0, 0.357, 9.7, 0.42, 4.7], "500 to 600": [6.2, 0.285, 4.1, 0.36, 2.5], "600 to 700": [7.8, 0.259, 3.7, 0.26, 3.4], "700 to 800": [6.7, 0.286, 2.8, 0.32, 4.2], "800 to 900": [5.6, 0.196, 1.3, 0.25, 7.6], "900 to 1000": [5.8, 0.138, 0.7, 0.17, 10.2], "1000 to 1100": [5.7, 0.162, 0.6, 0.15, 15.6], "1100 to 1200": [4.7, 0.184, 0.4, 0.15, 13.0], "1200 to 1300": [3.6, 0.179, 0.2, 0.11, 10.9], "1300 to 1400": [3.9, 0.245, 0.2, 0.13, 13.1], "1400 to 1500": [2.7, 0.277, 0.1, 0.1, 7.3], "1500 to 1600": [0.4, 0.155, 0.0, 0.06, 1.3], "1600 to 1700": [0.1, 0.082, 0.0, 0.03, 0.5], "1800 to 1900": [0.1, 0.014, 0.0, 0.02, 0.2], "1900 to 2000": [0.2, 0.023, 0.0, 0.02, 0.8], "2000 to 2100": [0.3, 0.054, 0.0, 0.03, 1.7]}}, "dielectric_response": {"method": "Perturbation theory in r²SCAN+rVV10 by our DFT code, on a shifted 2×2×2 mesh, with the ions' part from the harmonic modes at Γ. One soft mode can dominate that part in a cell, so these are medians over every cell.", "known_error": "These weren't themselves checked against measurements. In 356 oxide cells both constants were a median 2% above those of a method in VASP, whose static constant erred by about 25% against measured oxides. That one was 1.6 to 1.8 times too high for five of nine films with much La or Zr, and only 0.4 to 0.6 of the four highest measured constants, those of Nb₂O₅, SrTa₂O₆, LaLuO₃ and a bismuth borate.", "electronic_dielectric_constant": 2.43, "static_dielectric_constant": 4.24, "mean_born_charges_e": {"B": 2.12, "N": -1.9, "O": -1.66, "Si": 3.22}}, "notes_on_the_results": {"caution": ["In these cells, as last relaxed in r²SCAN+rVV10 by our DFT code, boron has only two neighbours within 2 Å at 9 of 101 sites. The learned potential's fast quench often leaves such atoms, which a real glass needn't have. In r²SCAN+rVV10, cells with them typically have a harmonic mode at 1,800 to 2,100 cm⁻¹, which cells without them lack."]}, "run_times": ["r²SCAN+rVV10 relaxation, perturbation theory with a field and Allen–Feldman sums in our DFT code, 6 runs (99 to 104 atoms): 380 to 429 s each on 16 vCPUs (AMD EPYC, Intel Xeon)."]}